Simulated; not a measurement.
{"formula": "Mn5Fe3", "space_group": "Cmmm", "property": "plasma frequency and Fermi velocity", "method": {"name": "r²SCAN", "program": "The DFT code and BoltzTraP2 26.3.1", "known_error": "In our tests on 28 metals, its plasma frequencies missed the measured ones by 13% in the median and were mostly too high, most of all in the magnets Fe and FeSn, at 1.7 and 2.6 times the measured."}, "notes": ["BoltzTraP2 interpolated the bands from 326 irreducible k-points. The sums over the Fermi surface are at 300 K, without spin–orbit coupling. The plasma frequency is Drude's, unscreened. All electrons are taken to have one mean free path λ, which isn't calculated. Correlations that make electrons heavier are left out.", "These are the figures of the magnetic order that is given, and can change much with that order.", "The remaining notes are on the crystal's structure and ground state.", "r²SCAN puts the magnetic metals Cr, Fe and Co too low in energy beside many of their compounds, so one that has been made can seem unstable, most of all where that element is among its competing phases.", "r²SCAN can give a metal moments that are too large, or that the real one lacks, and can choose the wrong order.", "r²SCAN's large moments on Mn made several metals' volumes over 5% too large in our tests."], "values": {"plasma_frequency_eV": 2.95, "rms_fermi_velocity_1e5_m_per_s": 2.82, "resistivity_times_mean_free_path_1e-16_ohm_m2": 18.9, "lowest_plasma_frequency_eV": 2.55, "highest_plasma_frequency_eV": 3.53, "resistivity_times_mean_free_path_along_best_axis_1e-16_ohm_m2": 12.5, "resistivity_times_mean_free_path_along_worst_axis_1e-16_ohm_m2": 28.0, "spin_polarisation_of_current_percent": -16}, "structure": {"cell": {"a": 7.511, "b": 7.818, "c": 3.449}, "sites": [["Mn", "2a", 0, 0, 0], ["Mn", "4e", 0.25, 0.25, 0], ["Mn", "4j", 0, 0.2441, 0.5], ["Fe", "2b", 0.5, 0, 0], ["Fe", "4h", 0.2629, 0, 0.5]], "relaxed_in": "r²SCAN", "starting_structure": "a calculated one from the Alexandria database"}, "ground_state": {"method": "r²SCAN", "program": "dft", "energy_above_hull_meV_per_atom": 71, "magnetic_order": "ferrimagnetic"}, "notes_on_the_results": {"notes": ["The plasma frequency is 3.53 eV along c, 2.69 along b and 2.55 along a, with a root mean square of 2.95.", "The resistivity times λ is 12.5 × 10⁻¹⁶ Ω m² along c, 23.1 along b and 28.0 along a, with a harmonic mean of 18.9.", "The mean plasma frequency is 1.91 eV for the majority spin and 2.25 eV for the minority spin, which add in squares. In these sums the two spins have 0.04 and 0.49 states per eV and atom, with root-mean-square velocities of 6.42 and 2.24 × 10⁵ m/s. With one relaxation time, the current's spin polarisation is 16%, in favour of the minority spin."]}, "run_times": {"this_property": ["r²SCAN single point with band energies, 3 runs (8 atoms, 900 k-points, spin-polarised): from 15 s (bands at 128 k-points) to 20 s (bands at 320 k-points) on 16 vCPUs (AMD EPYC), summing to 54 s.", "BoltzTraP2, band interpolation and Boltzmann transport, 2 runs (8 atoms, 17 bands): 5 s (128 irreducible k-points) and 6 s (326 irreducible k-points) on 4 vCPUs (AMD EPYC).", "Together these used 15 vCPU-minutes."]}}